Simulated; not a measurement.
{"formula": "AgCuHgGeS4", "space_group": "I-4", "property": "electric field gradients and quadrupole couplings", "method": {"name": "r²SCAN", "program": "dft", "known_error": "These runs use's own PAW data, which differ from the ground state's."}, "notes": ["The gradients are for atoms at rest. Vzz is the tensor's principal value of largest size. A coupling is the size of eQVzz/h, for the isotope's tabulated quadrupole moment Q (Stone, IAEA, INDC(NDS)-0833, 2021).", "Spin–orbit coupling is left out, which can move the gradients at and beside Hg. In our tests it moved some heavy elements' by next to nothing, and Bi's in Bi₂Se₃ by over half.", "We haven't compared a gradient at Hg with measurement, so the known error doesn't cover it.", "The remaining notes are on the crystal's structure and ground state.", "The ground state's two gaps alone don't show whether spin–orbit coupling has inverted the bands.", "r²SCAN puts Cu's and Ag's filled d levels too high, so such a compound's gap is typically 0.6 to 1.1 eV too narrow, and can close."], "structure": {"cell": {"a": 5.632, "c": 10.805}, "sites": [["Ag", "2a", 0, 0, 0], ["Cu", "2b", 0, 0, 0.5], ["Hg", "2c", 0, 0.5, 0.25], ["Ge", "2d", 0, 0.5, 0.75], ["S", "8g", 0.2051, 0.2579, 0.6237]], "relaxed_in": "r²SCAN", "starting_structure": "a calculated one from the Open Quantum Materials Database"}, "values": {"sites": {"Ag": {"Vzz_1e21_V_per_m2": 0.47, "asymmetry": 0.0}, "Cu": {"Vzz_1e21_V_per_m2": -2.02, "asymmetry": 0.0, "isotope": "63Cu", "quadrupole_coupling_size_MHz": 10.7, "highest_NQR_line_MHz": 5.37}, "Hg": {"Vzz_1e21_V_per_m2": 15.9, "asymmetry": 0.0, "Vzz_axis": "along c", "isotope": "201Hg", "quadrupole_coupling_size_MHz": 149, "highest_NQR_line_MHz": 74.6}, "Ge": {"Vzz_1e21_V_per_m2": -0.34, "asymmetry": 0.0, "isotope": "73Ge", "quadrupole_coupling_size_MHz": 1.62, "highest_NQR_line_MHz": 0.27}, "S": {"Vzz_1e21_V_per_m2": 12.0, "asymmetry": 0.6, "isotope": "33S", "quadrupole_coupling_size_MHz": 20.1, "highest_NQR_line_MHz": 10.6}}}, "ground_state": {"method": "r²SCAN", "program": "dft", "energy_above_hull_meV_per_atom": 6, "magnetic_order": "none"}, "run_times": {"this_property": ["r²SCAN single point with electric field gradients (8 atoms, 245 k-points): 25 s on 4 vCPUs (Intel Xeon)."]}}